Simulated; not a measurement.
{"material": "TiN(001) on TiSi(001) (FeB structure)", "family": "metal films on silicides and a germanide", "design": {"metal": "TiN(001)", "substrate": "TiSi(001)"}, "interface": "TiN(001) on TiSi(001) (FeB structure)", "metal_structure": "rock salt", "model": "A clean film on a clean face, at 0 K. It is strained to a common cell with at least six of its atoms to a layer, and never to a smaller one or a multiple of that, even where the two lattices match, so it usually meets the face at many different sites. The work of adhesion is the work to part them, or twice the metal's surface energy if that is less. The contact angle follows from it by the Young–Dupré equation.", "method": "r²SCAN+rVV10 with PAW at 450 eV, in the DFT code. The learned potential PET-MAD searched for the face's reconstruction and the film's placing, and DFT relaxed the lowest that it found, with the ceramic's lower half held and the film's outer layers rigid. There is no dipole correction. Each material's crystal and surface energy, and an insulator's band edges, were calculated once beforehand, and aren't among this design's timed runs.", "check_against_measurements": {"summary": "No measurement of wetting was found for these crystals, so the values are unchecked. On insulating oxides and halides, the same method's changes were 0.73 J/m² off, against 0.84 for predicting none.", "properties": {}}, "warnings": ["The film is perfectly ordered, and none of its elements is let gather at a face. Its contact angle is only formal."], "work_of_adhesion_J_per_m2": 2.13, "work_to_part_J_per_m2": 2.13, "work_to_part_before_sides_relax_J_per_m2": 2.83, "work_to_part_by_PET_MAD_J_per_m2": 1.54, "given_back_as_sides_relax_J_per_m2": {"film": 0.47, "ceramic": 0.23}, "contact_angle_degrees": 79, "metal_surface_energy_J_per_m2": 1.78, "ceramic_surface_energy_mean_of_both_faces_J_per_m2": 2.23, "first_layer_above_highest_ceramic_atom_angstrom": 1.9, "first_layer_to_nearest_ceramic_atom": {"N–Ti": {"least_angstrom": 2.08, "mean_angstrom": 2.88, "film_atoms": 8, "film_atoms_near_the_least": 4, "near_means_within_angstrom": 0.35}, "N–Si": {"least_angstrom": 1.98, "mean_angstrom": 2.82, "film_atoms": 8, "film_atoms_near_the_least": 2, "near_means_within_angstrom": 0.35}, "Ti–Ti": {"least_angstrom": 2.62, "mean_angstrom": 2.94, "film_atoms": 8, "film_atoms_near_the_least": 4, "near_means_within_angstrom": 0.35}, "Ti–Si": {"least_angstrom": 2.58, "mean_angstrom": 2.81, "film_atoms": 8, "film_atoms_near_the_least": 5, "near_means_within_angstrom": 0.35}}, "in_the_top_angstrom_of_a_cell_of_the_bare_face": "2 Si and 1 Ti", "area_angstrom2": 70.6, "film_principal_strains": [0.0617, -0.0684], "angle_as_laid_between_film_shortest_in_plane_bond_and_face_shortest_repeat_degrees": 11.2, "k_mesh": [4, 3, 1], "crystals": ["TiSi is indexed in Pnma, with a = 6.490 Å, b = 3.627 Å, c = 4.982 Å, as DFT relaxed it. It started from the Materials Project's entry mp-7092, which PET-MAD relaxed first."], "structure_relaxed_by_PET_MAD": {"cell_angstrom": [[-6.49, 0.0, 0.0], [0.0, -10.882, 0.0], [0.0, 0.0, 28.061]], "elements": ["Ti", "Ti", "Ti", "Si", "Si", "Si", "Si", "Si", "Si", "Ti", "Ti", "Ti", "Ti", "Ti", "Ti", "Si", "Si", "Si", "Si", "Si", "Si", "Ti", "Ti", "Ti", "Ti", "Ti", "Ti", "Si", "Si", "Si", "Si", "Si", "Si", "Ti", "Ti", "Ti", "Ti", "Ti", "Ti", "Si", "Si", "Si", "Si", "Si", "Si", "Ti", "Ti", "Ti", "Ti", "Ti", "Ti", "Ti", "Ti", "Ti", "Ti", "Ti", "N", "N", "N", "N", "N", "N", "N", "N", "Ti", "Ti", "Ti", "Ti", "Ti", "Ti", "Ti", "Ti", "N", "N", "N", "N", "N", "N", "N", "N", "Ti", "Ti", "Ti", "Ti", "Ti", "Ti", "Ti", "Ti", "N", "N", "N", "N", "N", "N", "N", "N", "Ti", "Ti", "Ti", "Ti", "Ti", "Ti", "Ti", "Ti", "N", "N", "N", "N", "N", "N", "N", "N"], "positions_angstrom": [[-5.133, -6.347, 5.613], [-5.133, -2.719, 5.613], [-5.133, -9.974, 5.613], [-3.449, -4.533, 5.5], [-3.449, -0.906, 5.5], [-3.449, -8.161, 5.5], [-0.272, -4.533, 6.439], [-0.272, -0.906, 6.439], [-0.272, -8.161, 6.439], [-2.139, -6.347, 6.701], [-2.139, -2.72, 6.701], [-2.139, -9.974, 6.701], [-4.405, -4.534, 7.97], [-4.405, -0.906, 7.97], [-4.405, -8.161, 7.97], [-6.224, -6.348, 8.013], [-6.224, -2.72, 8.013], [-6.224, -9.975, 8.013], [-2.959, -6.348, 9.078], [-2.959, -2.72, 9.078], [-2.959, -9.975, 9.078], [-1.141, -4.534, 9.159], [-1.141, -0.907, 9.159], [-1.141, -8.162, 9.159], [-5.357, -6.339, 10.479], [-5.349, -2.736, 10.471], [-5.349, -9.967, 10.451], [-3.529, -4.536, 10.522], [-3.53, -0.907, 10.5], [-3.519, -8.157, 10.486], [-0.301, -4.534, 11.628], [-0.261, -0.915, 11.594], [-0.282, -8.147, 11.626], [-2.134, -6.35, 11.716], [-2.122, -2.719, 11.684], [-2.048, -9.975, 11.588], [-4.339, -4.449, 12.941], [-4.384, -0.961, 12.86], [-4.378, -8.167, 12.813], [-6.181, -6.307, 13.152], [-6.246, -2.75, 13.165], [-6.119, -9.946, 13.176], [-3.39, -6.428, 14.286], [-3.043, -2.549, 14.322], [-3.066, -9.991, 13.856], [-1.498, -4.684, 14.081], [-1.14, -0.836, 14.056], [-1.252, -8.179, 14.191], [-4.291, -8.403, 15.931], [-1.929, -6.911, 16.38], [-5.97, -5.676, 16.155], [-5.214, -12.483, 16.216], [-2.852, -11.038, 16.234], [-6.727, -9.763, 16.294], [-3.594, -15.165, 16.213], [-7.591, -13.799, 16.262], [-3.948, -6.348, 16.203], [-1.501, -4.918, 16.197], [-5.588, -14.496, 16.267], [-4.796, -10.392, 16.268], [-2.291, -8.972, 16.227], [-6.426, -7.716, 16.131], [-3.203, -13.125, 16.263], [-7.25, -11.75, 16.126], [-6.38, -7.691, 18.299], [-3.979, -6.328, 18.332], [-1.525, -4.941, 18.321], [-7.228, -11.763, 18.302], [-4.775, -10.384, 18.342], [-2.346, -9.02, 18.334], [-5.584, -14.498, 18.331], [-3.168, -13.112, 18.333], [-4.363, -8.356, 18.283], [-1.933, -6.986, 18.38], [-5.986, -5.654, 18.283], [-5.194, -12.438, 18.295], [-2.756, -11.064, 18.32], [-6.805, -9.726, 18.327], [-3.558, -15.162, 18.318], [-7.624, -13.793, 18.324], [-4.371, -8.356, 20.449], [-1.937, -6.996, 20.449], [-5.994, -5.636, 20.449], [-5.182, -12.437, 20.449], [-2.748, -11.077, 20.449], [-6.805, -9.717, 20.449], [-3.56, -15.158, 20.449], [-7.616, -13.798, 20.449], [-3.965, -6.316, 20.449], [-1.531, -4.956, 20.449], [-5.588, -14.478, 20.449], [-4.777, -10.397, 20.449], [-2.343, -9.037, 20.449], [-6.399, -7.676, 20.449], [-3.154, -13.118, 20.449], [-7.211, -11.757, 20.449], [-6.399, -7.676, 22.561], [-3.965, -6.316, 22.561], [-1.531, -4.956, 22.561], [-7.211, -11.757, 22.561], [-4.777, -10.397, 22.561], [-2.343, -9.037, 22.561], [-5.588, -14.478, 22.561], [-3.154, -13.118, 22.561], [-4.371, -8.356, 22.561], [-1.937, -6.996, 22.561], [-5.994, -5.636, 22.561], [-5.182, -12.437, 22.561], [-2.748, -11.077, 22.561], [-6.805, -9.717, 22.561], [-3.56, -15.158, 22.561], [-7.616, -13.798, 22.561]]}, "structure_relaxed_by_DFT": {"cell_angstrom": [[-6.49, 0.0, 0.0], [0.0, -10.882, 0.0], [0.0, 0.0, 28.061]], "elements": ["Ti", "Ti", "Ti", "Si", "Si", "Si", "Si", "Si", "Si", "Ti", "Ti", "Ti", "Ti", "Ti", "Ti", "Si", "Si", "Si", "Si", "Si", "Si", "Ti", "Ti", "Ti", "Ti", "Ti", "Ti", "Si", "Si", "Si", "Si", "Si", "Si", "Ti", "Ti", "Ti", "Ti", "Ti", "Ti", "Si", "Si", "Si", "Si", "Si", "Si", "Ti", "Ti", "Ti", "Ti", "Ti", "Ti", "Ti", "Ti", "Ti", "Ti", "Ti", "N", "N", "N", "N", "N", "N", "N", "N", "Ti", "Ti", "Ti", "Ti", "Ti", "Ti", "Ti", "Ti", "N", "N", "N", "N", "N", "N", "N", "N", "Ti", "Ti", "Ti", "Ti", "Ti", "Ti", "Ti", "Ti", "N", "N", "N", "N", "N", "N", "N", "N", "Ti", "Ti", "Ti", "Ti", "Ti", "Ti", "Ti", "Ti", "N", "N", "N", "N", "N", "N", "N", "N"], "positions_angstrom": [[-5.133, -6.347, 5.613], [-5.133, -2.719, 5.613], [-5.133, -9.974, 5.613], [-3.449, -4.533, 5.5], [-3.449, -0.906, 5.5], [-3.449, -8.161, 5.5], [-0.272, -4.533, 6.439], [-0.272, -0.906, 6.439], [-0.272, -8.161, 6.439], [-2.139, -6.347, 6.701], [-2.139, -2.72, 6.701], [-2.139, -9.974, 6.701], [-4.405, -4.534, 7.97], [-4.405, -0.906, 7.97], [-4.405, -8.161, 7.97], [-6.224, -6.348, 8.013], [-6.224, -2.72, 8.013], [-6.224, -9.975, 8.013], [-2.959, -6.348, 9.078], [-2.959, -2.72, 9.078], [-2.959, -9.975, 9.078], [-1.141, -4.534, 9.159], [-1.141, -0.907, 9.159], [-1.141, -8.162, 9.159], [-5.361, -6.345, 10.485], [-5.356, -2.736, 10.488], [-5.357, -9.972, 10.459], [-3.526, -4.543, 10.536], [-3.524, -0.908, 10.506], [-3.519, -8.16, 10.493], [-0.31, -4.538, 11.628], [-0.269, -0.922, 11.606], [-0.283, -8.157, 11.634], [-2.133, -6.366, 11.721], [-2.131, -2.719, 11.68], [-2.054, -9.975, 11.597], [-4.359, -4.45, 12.945], [-4.381, -0.981, 12.859], [-4.388, -8.167, 12.818], [-6.187, -6.319, 13.174], [-6.276, -2.762, 13.21], [-6.131, -9.96, 13.2], [-3.366, -6.416, 14.242], [-3.045, -2.574, 14.291], [-3.1, -9.993, 13.868], [-1.487, -4.668, 14.076], [-1.17, -0.829, 14.076], [-1.27, -8.182, 14.176], [-4.304, -8.391, 15.958], [-1.944, -6.901, 16.359], [-5.99, -5.659, 16.103], [-5.219, -12.447, 16.133], [-2.86, -11.012, 16.227], [-6.721, -9.761, 16.238], [-3.619, -15.153, 16.192], [-7.564, -13.797, 16.232], [-3.959, -6.339, 16.174], [-1.511, -4.91, 16.176], [-5.59, -14.47, 16.248], [-4.809, -10.368, 16.247], [-2.298, -8.95, 16.218], [-6.443, -7.699, 16.118], [-3.2, -13.115, 16.235], [-7.266, -11.738, 16.12], [-6.374, -7.687, 18.271], [-3.976, -6.32, 18.315], [-1.532, -4.92, 18.276], [-7.225, -11.753, 18.241], [-4.772, -10.38, 18.313], [-2.356, -9.009, 18.294], [-5.576, -14.486, 18.307], [-3.17, -13.107, 18.293], [-4.372, -8.344, 18.251], [-1.929, -6.976, 18.35], [-5.995, -5.636, 18.241], [-5.195, -12.424, 18.245], [-2.751, -11.058, 18.299], [-6.809, -9.714, 18.286], [-3.56, -15.156, 18.285], [-7.621, -13.786, 18.29], [-4.374, -8.347, 20.412], [-1.941, -6.987, 20.412], [-5.997, -5.627, 20.412], [-5.186, -12.428, 20.412], [-2.752, -11.068, 20.412], [-6.808, -9.707, 20.412], [-3.563, -15.148, 20.412], [-7.62, -13.788, 20.412], [-3.969, -6.307, 20.412], [-1.535, -4.946, 20.412], [-5.592, -14.468, 20.412], [-4.78, -10.388, 20.412], [-2.346, -9.027, 20.412], [-6.403, -7.667, 20.412], [-3.158, -13.108, 20.412], [-7.214, -11.748, 20.412], [-6.403, -7.667, 22.524], [-3.969, -6.307, 22.524], [-1.535, -4.946, 22.524], [-7.214, -11.748, 22.524], [-4.78, -10.388, 22.524], [-2.346, -9.027, 22.524], [-5.591, -14.468, 22.524], [-3.158, -13.108, 22.524], [-4.374, -8.347, 22.524], [-1.941, -6.987, 22.524], [-5.997, -5.627, 22.524], [-5.186, -12.428, 22.524], [-2.752, -11.068, 22.524], [-6.808, -9.707, 22.524], [-3.563, -15.148, 22.524], [-7.62, -13.788, 22.524]]}, "run_times": ["search of a film's placings with PET-MAD (112 atoms): 89 s on 16 vCPUs (AMD EPYC).", "r²SCAN+rVV10 relaxation of a slab, 5 runs (48 to 112 atoms): 34 to 240 s each on 16 vCPUs (AMD EPYC, Intel Xeon)."]}